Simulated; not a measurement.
{"formula": "BaMnO3", "space_group": "P6_3/mmc", "property": "the electronic and static permittivities, Born charges and optical vibrations at Γ", "method": {"name": "the dielectric response, starting from the crystal as relaxed in PBE0", "program": "our DFT code", "as_run": ["Our DFT code calculated the response to a field and the vibrations at Γ by perturbation theory in PBE0, for the relaxed crystal, in its magnetic order and averaged over that order's domains. The force constants come from a coarser k-mesh than usual, on which soft polar vibrations come out too soft."], "in_general": "Perturbation theory gives the electronic permittivity and, except in most magnets, the Born charges. Where it can't take the ground state's functional, another stands in. Harmonic vibrations give the ions' part. Against measurements, r²SCAN's electronic permittivity was typically 5% off (HSE06's 2%), at worst 31% high or 66% low, and the top frequency 3%. Across 120 crystals, r²SCAN's static permittivity was typically 4% off below 20, and 21% above. Our DFT code gives the electrons' response and force constants. A repeat uses VASP. Our own scripts take slopes where runs give only forces or Berry phases, impose symmetry and sum rules, find the modes, and apply Gonze and Lee's formulas."}, "caution": "Some of these results are doubtful; see the notes after them.", "values": {"electronic_permittivity": null, "static_permittivity": null, "refractive_index": null, "birefringence": null, "lowest_optical_vibration_at_Γ_in_cm⁻¹": null, "highest_vibration_at_Γ_without_the_longitudinal_shift_in_cm⁻¹": null, "highest_vibration_at_Γ_with_the_longitudinal_shift_in_cm⁻¹": null}, "structure": {"cell": {"a": 5.709, "c": 4.822}, "sites": [["Ba", "2c", "1/3", "2/3", 0.25], ["Mn", "2a", 0, 0, 0], ["O", "6h", 0.8529, 0.7058, 0.25]], "relaxed_in": "PBE0", "starting_structure": "a calculated one from the Materials Project"}, "notes_on_the_results": {"notes": ["Our DFT code calculated the response to a field and the vibrations at Γ by perturbation theory in PBE0, for the relaxed crystal, in its magnetic order and averaged over that order's domains. The force constants come from a coarser k-mesh than usual, on which soft polar vibrations come out too soft.", "This tool's values are printed only as calculated, and are too unsure to count as results. It has a soft vibration that may be polar, which may need a finer k-mesh than is used for a cell of this size.", "Electronic permittivity ε∞, with the ions held: 3.78 in the plane of a and b and 5.85 along c, with a mean of 4.47. Well below the gap and above the vibrations, the mean gives a refractive index of 2.115, and the birefringence is 0.474, with the higher index for a field along c.", "Born charges in e, as means over directions: Ba +2.98 (principal values +2.61, +3.16 and +3.16), Mn +3.53 (principal values +2.03, +2.03 and +6.52), O −2.17 (principal values −3.04, −2.19 and −1.27).", "The static permittivity is too unsure to count as a result. A polar vibration, at 22i cm⁻¹, is too near zero to tell whether the crystal would distort, since for such a vibration a real frequency under 59 cm⁻¹ can't be told from an imaginary one. From the electrons and the real vibrations alone, the static permittivity would be 13.6 in the plane of a and b and 18.4 along c, with a mean of 15.2.", "Optical vibrations at Γ, without the longitudinal shift, run from 22i to 689 cm⁻¹, and number 27. The lowest one's kinetic energy is 43% Ba, 29% O and 28% Mn, and the highest one's 100% O. With the field that a long polar wave brings, the highest frequency in any direction is 706 cm⁻¹, and that vibration's kinetic energy is 67% O and 33% Mn."], "on_the_method": {"caveats": ["This tool's values are printed only as calculated, and are too unsure to count as results. It has a soft vibration that may be polar, which may need a finer k-mesh than is used for a cell of this size.", "The static permittivity is too unsure to count as a result. A polar vibration, at 22i cm⁻¹, is too near zero to tell whether the crystal would distort, since for such a vibration a real frequency under 59 cm⁻¹ can't be told from an imaginary one."]}}, "run_times": {"this_calculation": ["Our DFT code, PBE0 DFPT Γ-point phonons with their ground state (20 atoms, 18 k-points, spin-polarised): 34 min on 32 vCPUs (AMD EPYC).", "Our DFT code, PBE0 single point (20 atoms, 18 k-points, spin-polarised): 27 s on 16 vCPUs (Intel Xeon).", "Our DFT code, PBE0 DFPT permittivity and Born charges with their ground state, 2 runs (20 atoms, spin-polarised): 5.3 min (18 k-points) and 18 min (64 k-points) on 32 vCPUs (AMD EPYC).", "Together these used 31 vCPU-hours."]}}